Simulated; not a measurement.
{"subject": "Diffusion of one Co adatom on Mo(110) with Ni in a quarter of its top layer", "series": ["Adatoms on Mo(110) with Ni in a quarter of its top layer, in which the adatom changes", "Co adatoms on Mo(110), with a solute in a quarter of its top layer, in which the solute changes"], "substrate": "The cell has Mo₆₀Ni₄ and one adatom, in 10.89 × 10.89 Å at 109°, and is 22.2 Å high. It was cut from the bcc crystal (a = 3.143 Å in r²SCAN+rVV10), with close-packed rows along x, and its lowest 32 atoms are held. The added element's arrangement is a chosen model, p(2×2), and wasn't compared with others, such as mixed, clustered or misfitted ones. The clean slab was relaxed in each semilocal method, also from one random shake, which found nothing lower by over 0.02 eV. No other reconstruction was tried, whatever the real face does.", "method": {"r²SCAN+rVV10": "Plane-wave PAW in the DFT code, with a cutoff of 510 eV (the middle of a smooth one), 3 × 3 k-points centred on Γ, Gaussian smearing of 0.15 eV extrapolated to zero, and a dipole correction. Spin is collinear, with a free moment. Each site and saddle is converged to 0.03 eV/Å on DFT's own forces, and each saddle's DFT curvature along its path is negative or nearly zero, unless a doubt says otherwise. Forces had an SCF tolerance of 1e-6 eV an atom, which is looser than the default. Each energy had the default, and the program's search for lower electronic states.", "PBEsol": "Converged in the same way at its own lattice constant (-0.4%), with a cutoff of 420 eV. Its points began at r²SCAN+rVV10's, and it had no search of its own for other sites or paths.", "RPBE": "Converged in the same way at its own lattice constant (+1.0%), with a cutoff of 420 eV. Its points began at r²SCAN+rVV10's, and it had no search of its own for other sites or paths.", "search": "The learned potential PET-OMat-S v1.0.0, corrected to this case's 32 r²SCAN+rVV10 points, proposed the structures. From 14 unlike places it found 2 sites and traced 5 paths between sites, and 3 exchanges with one surface atom, of which DFT followed the lowest if it came within about 0.6 eV of the hops. Every energy here is DFT's, but which sites a saddle joins, and the stability of each point in other directions, rest on that corrected potential.", "left_out": "The energies have no zero-point or thermal part, and no spin–orbit coupling. The cell is neutral, and the surface has no defects but those named."}, "known_errors": ["No measurement on a strained, capped, alloyed or partly covered metal was compared. Against 87 measured barriers on flat faces, mostly of metals, r²SCAN+rVV10's median error is 26% (0.08 eV), more often too high than too low, which misses our mark of 20%. Between cases that share an adatom or a substrate and differ by over 0.1 eV, it has the right order in 169 of 186 pairs, with a mean error of 47% of the mean difference. The measurements have errors too, and those of different laboratories sometimes differ severalfold. On the 67 that all three have, the median errors are 25% in r²SCAN+rVV10, 26% in PBEsol and 19% in RPBE.", "Against 26 measured adsorption energies of metal atoms, nearly all on metals, r²SCAN+rVV10's median error is 26% (0.53 eV; always guessing the measured median gives 15%), and it binds too strongly in 21. That misses our mark of 10%.", "A harder search from other starts, begun on another potential, was made for 24 random cases of this sort. It changed none of 31 barriers by over 0.03 eV, and 2 more had a value in only one of the searches. Rearranged structures are only met by chance, and it met one over 0.1 eV below the usual search's lowest in 1 of those cases. In one its lowest site was 1.6 eV (20%) higher.", "In 15 random cases on flat metals, two more layers with a finer k-mesh and more vacuum changed barriers by a mean of 0.01 eV (2% of their mean size) and at most 0.03 eV, and adsorption energies by a mean of 0.04 eV (1% or less of their mean size) and at most 0.14 eV. In 1 case the larger cell gave no barrier. In one more the two cells' lowest sites were unlike structures, 2.8 eV apart.", "In 11 random cases on flat metals, a wider cell changed barriers by a mean of 0.01 eV (3% of their mean size) and at most 0.07 eV, and adsorption energies by a mean of 0.04 eV (1% of their mean size) and at most 0.11 eV. In one more the two cells' lowest sites were unlike structures, 1.1 eV apart."], "meanings": "An adsorption energy is from the clean slab and the free atom, and is negative where the atom binds. A barrier for hopping is the highest saddle on the lowest route that was found from the adatom's lowest site to a copy of it, less that site's energy. A structure counts as rearranged, and not as a site, if an atom of the slab has left its place, or if the adatom lies over 2 Å below where it would touch the slab from above (by covalent radii). In an exchange the adatom takes a surface atom's place, and that atom becomes the adatom. Its barrier also counts from the lowest site.", "doubts": ["Some of these results are doubtful; see the notes after them."], "energies_eV": {"barrier for hopping, in the easiest direction": {"r²SCAN+rVV10": 0.761, "PBEsol": 0.667, "RPBE": 0.547}, "barrier for exchange with a surface atom": {"r²SCAN+rVV10": 1.02, "PBEsol": 0.708, "RPBE": 0.873}, "adsorption energy": {"r²SCAN+rVV10": -4.407, "PBEsol": -5.229, "RPBE": -3.917}}, "agreement_between_methods": ["The barrier for hopping spans 0.214 eV among these 3 methods, or 33% of their mean size.", "The adsorption energy spans 1.312 eV among these 3 methods, or 29% of their mean size.", "Of the easiest hop and exchange, the easiest hop is lower in r²SCAN+rVV10, PBEsol and RPBE.", "They agree on the sign of each energy that more than one of them gives."], "rates_per_second": {"about": "At 25, 100, 250 and 400 °C, for crossing one copy of that saddle from the site that its barrier counts from, by transition-state theory with no tunnelling or recrossing. Every method takes r²SCAN+rVV10's prefactors, which treat the adatom alone, on a held slab, as a quantum harmonic oscillator. The prefactors haven't been checked against measurements, and an error of 0.1 eV in a barrier changes a rate 49-fold at 25 °C and 5.6-fold at 400 °C.", "hopping, in the easiest direction": {"prefactor": "5.2e12, 5.2e12, 5.1e12, 5.1e12 (from vibrations of 3.2, 4.6 and 5.2 THz at the site, and 3.4 and 4.6 THz across the saddle)", "r²SCAN+rVV10": "7.2e-1, 2.7e2, 2.4e5, 1.0e7", "PBEsol": "2.8e1, 5.1e3, 1.9e6, 5.2e7", "RPBE": "3.0e3, 2.1e5, 2.8e7, 4.1e8", "fastest_over_slowest": "4.1e3, 7.8e2, 1.2e2, 40"}, "exchange with a surface atom": {"prefactor": "5.2e12, 5.2e12, 5.1e12, 5.1e12 (assumed to be that for hopping in the easiest direction, so these rates may be tenfold off or more)", "r²SCAN+rVV10": "3.0e-5, 8.7e-2, 7.7e2, 1.2e5", "PBEsol": "5.6e0, 1.4e3, 7.8e5, 2.6e7", "RPBE": "9.2e-3, 8.4e0, 2.0e4, 1.5e6", "fastest_over_slowest": "1.9e5, 1.6e4, 1.0e3, 2.2e2"}}, "routes_in_r²SCAN+rVV10": {"barrier for hopping, in the easiest direction": "Routes of this height span the whole plane. On the corrected potential one of them has 2 moves, of 2.4 and 3.1 Å, and advances by (5.4, 0.0) Å.", "barrier for exchange with a surface atom": "On the corrected potential the Ni atom that is pushed out ends 2.9 Å from where the adatom was."}, "sites_and_saddles_in_r²SCAN+rVV10": {"lowest site": {"place": "0.2 Å from a long bridge (the lattice's own site)", "nearest_neighbours_A": "1 Ni at 2.29, 1 Mo at 2.43, 2 Mo at 2.61", "height_over_the_clean_slab's_outermost_atom_A": 1.47, "most_displaced_atom_of_the_slab": "Ni, by 0.24 Å", "adatom's_Bader_charge_e": -0.18, "adatom's_Hirshfeld_moment_muB": 2.0, "cell's_moment_muB": 2.99, "change_in_the_work_function_eV": -0.06, "atoms_around_the_adatom_A": "Co 0.00 0.00 0.00; Ni -0.94 -1.32 -1.62; Mo 1.12 1.59 -1.46; Mo 1.88 -1.08 -1.44; Mo -1.65 1.42 -1.44; Mo 0.13 0.18 -3.57; Mo 0.14 -3.70 -1.47; Mo -3.54 -1.10 -1.47"}, "saddle of the hop": {"energy_over_the_lowest_site_eV": 0.761, "place": "a short bridge", "nearest_neighbours_A": "1 Mo at 2.35, 1 Mo at 2.41", "height_over_the_clean_slab's_outermost_atom_A": 1.88, "most_displaced_atom_of_the_slab": "Mo, by 0.11 Å", "adatom's_Bader_charge_e": -0.19, "adatom's_Hirshfeld_moment_muB": 1.92, "cell's_moment_muB": 1.63, "change_in_the_work_function_eV": -0.2, "adatom's_rough_share_of_the_motion_along_the_path": 0.95, "atoms_around_the_adatom_A": "Co 0.00 0.00 0.00; Mo -1.45 0.03 -1.85; Mo 1.46 0.03 -1.92; Mo 0.39 2.53 -1.83; Ni -0.46 -2.47 -2.02; Mo 2.23 -2.51 -1.85; Ni -2.28 2.63 -2.05"}, "saddle of the exchange": {"energy_over_the_lowest_site_eV": 1.02, "nearest_neighbours_A": "1 Ni at 2.11, 1 Mo at 2.40, 2 Mo at 2.42, 1 Mo at 2.59", "height_over_the_clean_slab's_outermost_atom_A": 0.51, "most_displaced_atom_of_the_slab": "Ni, by 1.12 Å, with its neighbours 1 Co at 2.11, 2 Mo at 2.44, 1 Mo at 2.45, 1 Mo at 2.52 Å", "adatom's_Bader_charge_e": -0.42, "adatom's_Hirshfeld_moment_muB": 1.43, "cell's_moment_muB": 1.34, "change_in_the_work_function_eV": 0.21, "adatom's_rough_share_of_the_motion_along_the_path": 0.58, "atoms_around_the_adatom_A": "Co 0.00 0.00 0.00; Ni 1.22 1.72 -0.17; Mo -1.35 -1.91 -0.52; Mo -2.19 0.89 -0.51; Mo 1.57 -1.77 -0.51; Mo -0.27 -0.38 -2.55; Mo -1.11 2.17 -2.54; Mo 2.41 -0.32 -2.54; Mo -0.31 3.59 -0.51; Mo 3.49 0.90 -0.51; Mo 1.57 2.22 -2.61; Mo -3.02 -0.36 -2.59; Mo 0.67 -2.97 -2.59"}, "end of the exchange": {"nearest_neighbours_A": "1 Ni at 2.28, 1 Mo at 2.52, 2 Mo at 2.64, 1 Mo at 2.71, 2 Mo at 2.75, 2 Mo at 2.97, 1 Mo at 3.00", "height_over_the_clean_slab's_outermost_atom_A": -0.05, "most_displaced_atom_of_the_slab": "Ni, by 2.25 Å, with its neighbours 1 Co at 2.28, 1 Mo at 2.40, 2 Mo at 2.61 Å", "place": "in the place of the atom that it pushed out", "adatom's_Bader_charge_e": -0.27, "adatom's_Hirshfeld_moment_muB": 1.81, "cell's_moment_muB": 2.96, "change_in_the_work_function_eV": -0.02, "atoms_around_the_adatom_A": "Co 0.00 0.00 0.00; Ni 0.96 1.35 1.57; Mo -0.82 -1.17 -2.08; Mo 1.00 -2.44 0.05; Mo -2.64 0.13 0.05; Mo 1.03 1.45 -2.05; Mo 2.74 0.17 0.08; Mo -0.76 2.64 0.08; Mo 1.87 -1.11 -2.02; Mo -1.67 1.39 -2.02; Mo -1.73 -2.45 0.02; Mo 2.03 2.87 0.05"}, "other site 1": {"energy_over_the_lowest_site_eV": 0.334, "place": "0.3 Å from a long bridge (the lattice's own site)", "nearest_neighbours_A": "2 Mo at 2.32", "height_over_the_clean_slab's_outermost_atom_A": 1.62, "most_displaced_atom_of_the_slab": "Ni, by 0.12 Å", "adatom's_Bader_charge_e": -0.25, "adatom's_Hirshfeld_moment_muB": 1.74, "cell's_moment_muB": 2.39, "change_in_the_work_function_eV": -0.12, "atoms_around_the_adatom_A": "Co 0.00 0.00 0.00; Mo -1.18 -1.20 -1.60; Mo 0.74 1.51 -1.60; Ni 1.54 -1.09 -1.71; Mo -2.02 1.43 -1.60; Mo -0.16 0.12 -3.69; Mo -0.22 -3.70 -1.64; Mo 3.41 1.44 -1.64"}}, "clean_surface": {"work_function_eV": {"r²SCAN+rVV10": 4.52, "PBEsol": 4.51, "RPBE": 4.25}, "top_layer's_d_band_centre_from_the_Fermi_level_eV": {"r²SCAN+rVV10": {"Mo": -0.2, "Ni": -1.55}}}, "free_atom": {"moment_muB": {"r²SCAN+rVV10": 3.0, "PBEsol": 3.0, "RPBE": 3.0}}, "notes_on_the_results": {"doubts": ["For the clean slab, the program warned in r²SCAN+rVV10 that it couldn't rule out a lower magnetic state."]}, "run_times": ["r²SCAN+rVV10 relaxation of a bulk metal in the DFT code (1 atoms): 9 s on 8 vCPUs (AMD EPYC).", "r²SCAN+rVV10 relaxation of a clean slab (64 atoms): 1,692 s on 16 vCPUs (AMD EPYC).", "search for sites and paths on the learned potential PET-OMat-S v1.0.0 (65 atoms): 223 s on 8 vCPUs (Intel Xeon).", "r²SCAN+rVV10 single points that steer the search in the DFT code, 9 runs (65 atoms): 364 to 1,031 s each on 16 vCPUs (AMD EPYC, Intel Xeon).", "search for sites and paths on the learned potential PET-OMat-S v1.0.0, corrected to the DFT points so far, 3 runs (65 atoms): 194 to 363 s each on 8 vCPUs (AMD EPYC).", "r²SCAN+rVV10 points that settle a minimum, and its search for lower states, in the DFT code, 3 runs (65 atoms): 719 to 890 s each on 16 vCPUs (AMD EPYC).", "r²SCAN+rVV10 points that settle a saddle, and its search for lower states, in the DFT code, 2 runs (65 atoms): 1,419 to 1,573 s each on 16 vCPUs (AMD EPYC, Intel Xeon).", "r²SCAN+rVV10 single point of a clean slab, with the search for lower states, in the DFT code (64 atoms): 2,186 s on 16 vCPUs (AMD EPYC).", "r²SCAN+rVV10 states of a free atom in the DFT code (1 atoms): 152 s on 8 vCPUs (AMD EPYC).", "r²SCAN+rVV10 single points for the adatom's vibrations in the DFT code, 2 runs (65 atoms): 1,285 to 1,327 s each on 16 vCPUs (AMD EPYC, Intel Xeon).", "PBEsol relaxation of a bulk metal in the DFT code (1 atoms): 7 s on 8 vCPUs (AMD EPYC).", "PBEsol relaxation of a clean slab, 2 runs (64 atoms): 29 to 303 s each on 16 vCPUs (AMD EPYC).", "PBEsol single point of a clean slab, with the search for lower states, in the DFT code (64 atoms): 306 s on 16 vCPUs (Intel Xeon).", "PBEsol states of a free atom in the DFT code (1 atoms): 26 s on 8 vCPUs (AMD EPYC).", "PBEsol points that settle a minimum, and its search for lower states, in the DFT code (65 atoms): 658 s on 16 vCPUs (Intel Xeon).", "PBEsol points that settle a saddle, and its search for lower states, in the DFT code, 2 runs (65 atoms): 494 to 739 s each on 16 vCPUs (AMD EPYC, Intel Xeon).", "RPBE relaxation of a bulk metal in the DFT code (1 atoms): 7 s on 8 vCPUs (AMD EPYC).", "RPBE relaxation of a clean slab, 2 runs (64 atoms): 31 to 473 s each on 16 vCPUs (AMD EPYC).", "RPBE single point of a clean slab, with the search for lower states, in the DFT code (64 atoms): 425 s on 16 vCPUs (AMD EPYC).", "RPBE states of a free atom in the DFT code (1 atoms): 30 s on 8 vCPUs (AMD EPYC).", "RPBE points that settle a minimum, and its search for lower states, in the DFT code (65 atoms): 317 s on 16 vCPUs (AMD EPYC).", "RPBE points that settle a saddle, and its search for lower states, in the DFT code, 2 runs (65 atoms): 634 to 1,365 s each on 16 vCPUs (AMD EPYC, Intel Xeon)."]}